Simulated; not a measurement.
{"formula": "Cr6GaAs", "space_group": "R-3", "property": "magnetic ordering temperature, exchange couplings and magnons", "method": {"name": "r²SCAN linear response, with a classical Monte Carlo", "program": "The DFT code and UppASD 6.0.2"}, "notes": ["The spins are turned slightly, with all the electrons free to relax, and the energy is mapped on E = −Σ J e·e over pairs of unit vectors, so a positive J favours parallel spins.", "The Curie–Weiss temperature is much rougher than an ordering temperature, and can have the wrong sign where couplings compete.", "A coupling's neighbours are the number of such pairs that an atom of its first site has, on average.", "The remaining notes are on the crystal's structure and ground state.", "r²SCAN puts the magnetic metals Cr, Fe and Co too low in energy beside many of their compounds, so one that has been made can seem unstable, most of all where that element is among its competing phases.", "r²SCAN can give a metal moments that are too large, or that the real one lacks, and can choose the wrong order.", "r²SCAN's large moments on Cr made several metals' volumes over 5% too large in our tests."], "caution": "Some of these results are doubtful; see the notes after them.", "values": {"neel_temperature_K": 1360, "mean_field_temperature_K": 2490, "curie_weiss_temperature_K": -3470, "model_keeps_the_order": true, "magnon_bandwidth_meV": 429, "fastest_magnon_speed_km_per_s": 83, "mean_spins_with_what_they_induce_μB": {"Cr": 3.27}, "chief_couplings": [{"pair": "Cr–Cr", "distance_Å": 2.44, "neighbours": 1, "spins": "opposed", "J_meV": -256.6}, {"pair": "Cr–Cr", "distance_Å": 2.49, "neighbours": 1, "spins": "opposed", "J_meV": -175.8}, {"pair": "Cr–Cr", "distance_Å": 2.89, "neighbours": 2, "spins": "opposed", "J_meV": -90.9}, {"pair": "Cr–Cr", "distance_Å": 2.89, "neighbours": 2, "spins": "parallel", "J_meV": -12.1}, {"pair": "Cr–Cr", "distance_Å": 2.91, "neighbours": 2, "spins": "opposed", "J_meV": -84.4}, {"pair": "Cr–Cr", "distance_Å": 3.28, "neighbours": 2, "spins": "parallel", "J_meV": -37.5}, {"pair": "Cr–Cr", "distance_Å": 4.64, "neighbours": 10, "spins": "60% opposed", "J_meV": {"from": -7.6, "to": 3.8}}, {"pair": "Cr–Cr", "distance_Å": 5.68, "neighbours": 1, "spins": "opposed", "J_meV": 15.1}, {"pair": "Cr–Cr", "distance_Å": 5.68, "neighbours": 1, "spins": "opposed", "J_meV": -5.4}, {"pair": "Cr–Cr", "distance_Å": 5.68, "neighbours": 1, "spins": "opposed", "J_meV": -1.2}]}, "structure": {"cell": {"a": 6.922, "c": 8.409}, "sites": [["Cr", "18f", 0.0008, 0.274, 0.7517], ["Ga", "3a", 0, 0, 0], ["As", "3b", 0, 0, 0.5]], "relaxed_in": "r²SCAN", "starting_structure": "a calculated one, made by putting other elements into a structure from the Materials Project or the Crystallography Open Database and relaxing it with the learned potential PET-OMat"}, "ground_state": {"method": "r²SCAN", "program": "dft", "energy_above_hull_meV_per_atom": 165, "magnetic_order": "antiferromagnetic"}, "notes_on_the_results": {"notes": ["The state that began with all its spins parallel has lost its moments, and lies 110 meV per spin above this order in r²SCAN, which is far less than parallel spins do in the model. So its spins don't follow the model, and none of these values can be relied on.", "In this calculation it is a metal.", "All of one atom's couplings add up to: Cr +644 meV. In such a sum each counts as positive where it favours this order. The model fades them out between 12 and 24 Å, and each sum is of the faded ones, though the chief couplings are given whole. In the model, parallel spins lie 770 meV per spin above this order, with the structure held.", "In the model this order is stable against every small turn, so no spiral, canting or other order lies lower.", "Couplings that oppose this order cancel 31% of those that favour it. The Monte Carlo's figure is sensitive to errors in that share.", "The magnons are from linear spin-wave theory without anisotropy. The higher magnons would be broadened by the electrons' spin flips.", "The response is on a k-mesh of 686 points, with a smearing of 0.1 eV.", "A metal's distant couplings converge slowly. In our test on 142 metals of up to 16 atoms, by the force theorem, a k-mesh 1.5 times as fine, with the couplings faded out by 36 Å, changed the mean-field temperature by a median 1%. It changed those stiffnesses and magnon speeds that we would give as values by a median 3%, and one in ten by over 14%, and it reversed the order's stability against small turns in 9 of the metals.", "The remaining notes are on the crystal's structure and ground state.", "The crystal's relaxation began in space group Pm-3 with 8 atoms in the primitive cell, and didn't keep that symmetry."]}, "run_times": {"this_property": ["r²SCAN single point (8 atoms, 128 k-points, spin-polarised, light settings): 10 s on 4 vCPUs (AMD EPYC).", "r²SCAN single point with exchange couplings (8 atoms, 686 k-points, spin-polarised): 21 min on 8 vCPUs (Intel Xeon).", "UppASD, classical Heisenberg Monte Carlo temperature scan with the model's ground state and spin waves (6 spins and 8,895 couplings per cell, supercells of some thousands of spins): 15 min on 4 vCPUs (AMD EPYC).", "Together these used 3.8 vCPU-hours."]}}